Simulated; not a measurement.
{"formula": "MgMn3Br8", "space_group": "R-3m", "property": "relaxed structure and formation energy", "method": {"name": "r²SCAN+U+rVV10 (U = 1.7 eV on Mn)", "program": "dft", "known_error": "On oxides and halides with a U in our tests, it missed measured formation enthalpies by 0.03 eV per atom and volumes by 2% on average. Its competing phases and elements may have used any of our builds. Put on one zero, their energies agreed within 0.13 meV per atom in nine of ten, but about one magnetic run in fifty ended in another state."}, "notes": ["A learned potential took the relaxation's first steps, and DFT finished it. No distortion of lower symmetry was looked for, except any that an order of spins or orbitals brings, so the crystal may be unstable against one.", "The hull is built from a list of measured and predicted phases of these elements, in the same method. Most of those were relaxed by a learned potential and then loosely by DFT, which in a few left the potential's cell as it was.", "The energies of the metals with a U, and of O₂, F₂ and Cl₂, each have a shift that is fitted to measured formation enthalpies.", "A label such as Br1 counts that element's sites, in the structure's order.", "The formation energy is relative to hcp Mg, Mn's fitted energy and solid Br₂.", "Our list of phases has no other structure of this formula, so none was compared.", "Its gap is called direct or indirect in the zone of the magnetic cell, which is twice as large as the crystal's primitive cell and folds its bands.", "In our tests on five chlorides and bromides, the gap in r²SCAN with a U was up to 1.5 eV too narrow.", "r²SCAN+U+rVV10 can choose the wrong magnetic order, or give one to a crystal that really has none."], "structure": {"cell": {"a": 7.707, "c": 18.805}, "sites": [["Mg", "3a", 0, 0, 0], ["Mn", "9e", 0.5, 0, 0], ["Br", "6c", 0, 0, 0.2526], ["Br", "18h", 0.1655, 0.8345, 0.0803]], "relaxed_in": "r²SCAN+U+rVV10 (U = 1.7 eV on Mn)", "before_relaxation": {"source": "a calculated one from the Alexandria database", "space_group": "R-3m", "cell": {"a": 7.768, "c": 20.965}, "sites": [["Mg", "3a", 0, 0, 0], ["Mn", "9e", 0.5, 0, 0], ["Br", "6c", 0, 0, 0.2612], ["Br", "18h", 0.1665, 0.8335, 0.072]]}}, "values": {"formation_energy_eV_per_atom": -1.372, "energy_above_hull_meV_per_atom": 0, "band_gap_eV": 3.67, "gap_is_direct": true, "least_direct_gap_eV": 3.67, "density_g_per_cm3": 4.27, "volume_Å3_per_atom": 26.87, "magnetic_order": "antiferromagnetic", "kind_of_order_is_decided_in_this_method": true, "net_moment_μB_per_formula_unit": 0.0, "dimensions_of_bonding": 2, "is_polar": false, "nearest_neighbours_Å": {"Mg–Br": 2.68, "Mn–Br": 2.69}, "neighbours": {"Mg": "6 Br at 2.68 Å [MgBr₆ octahedron]", "Mn": "6 Br (2 at 2.69 and 4 at 2.70 Å) [MnBr₆ octahedron]", "Br1": "3 Mn at 2.69 Å", "Br2": "1 Mg at 2.68 Å and 2 Mn at 2.70 Å"}, "shortest_distances_of_other_pairs_Å": {"Mg–Mn": 3.85, "Mn–Mn": 3.85}, "lowest_mixture_of_other_formulas": [{"formula": "MnBr2", "space_group": "P-3m1", "share_of_atoms": 0.75, "formation_energy_eV_per_atom": -1.259, "structure_is_from": "the Materials Project"}, {"formula": "MgBr2", "space_group": "P-3m1", "share_of_atoms": 0.25, "formation_energy_eV_per_atom": -1.71, "structure_is_from": "the Materials Project"}], "energy_above_that_mixture_meV_per_atom": 0}, "notes_on_the_results": {"notes": ["Through its 6 Br, Mg shares edges with 6 Mn. Through its 6 Br, Mn shares edges with 2 Mg and 4 Mn.", "The strongest bonds, judged by their lengths, form layers, and the shortest contact between those is Br–Br at 3.92 Å.", "Occupations of the d shells' natural orbitals, out of 1 for each spin, with U = 1.7 eV on Mn: Mn, majority 1.00 × 5 and minority 0.10 × 2, 0.02 × 3."]}, "run_times": {"relaxation_and_ground_state": ["The learned potential PET-OMat, first guess at the structure, which DFT may not use (12 atoms): 7 s on 4 vCPUs (AMD EPYC).", "r²SCAN+U+rVV10 single point, 5 runs (12 atoms, spin-polarised): from 13 s (3×3×3 k-mesh, light settings) to 28 s (4×4×4 k-mesh, light settings) on 4 vCPUs (Intel Xeon), summing to 94 s.", "r²SCAN+U+rVV10 single point, 10 runs (spin-polarised, light settings): from 3 s (12 atoms, 98 k-points) to 19 s (24 atoms, 54 k-points) on 16 vCPUs, summing to 86 s.", "r²SCAN+U+rVV10 relaxation, 6 runs (spin-polarised): from 4 s (12 atoms, 3×3×3 k-mesh, 2 steps) to 65 s (12 atoms, 128 k-points, 2 steps) on 16 vCPUs, summing to 1.9 min.", "r²SCAN+U+rVV10 single point with band energies, 2 runs (24 atoms, 64 k-points, spin-polarised): 7 s (bands at 3 k-points) and 15 s (bands at 26 k-points) on 16 vCPUs (AMD EPYC).", "Together these used 66 vCPU-minutes."]}}